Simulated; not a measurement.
{"reaction": "[Ag(H₂O)₄]⁺ + NH₃ ⇌ [Ag(NH₃)(H₂O)]⁺ + 3 H₂O", "what": "Binding of NH₃, to give Ag(I) with 1 × ammonia, at a net charge of +1", "ligand": {"name": "ammonia", "as_a_neutral_molecule": "NH₃", "SMILES_without_its_movable_protons,_and_with_its_donors_numbered": "[NH3:1]"}, "about": "An equilibrium in water at 25 °C and infinite dilution, of the sort that decides what wet etches, cleans and polishes dissolve and keep in solution. A complex here has one central atom, and is given in its lowest form found, with whatever number of bound waters that has. Ions and ligands are crossed to fill series, so many of these species would really precipitate, polymerise or react further, or form too slowly to be seen, and none of that is considered.", "series": ["Binding of NH₃, to give M(I) with 1 × ammonia, at a net charge of +1", "Binding of L, with a charge of 0, to give Ag(I) with 1 × L, at a net charge of +1", "Binding of NH₃, to give Ag(I) with n × ammonia, at a net charge of +1"], "method": {"solvent": "There are two models of the water, both inside a continuum. The fuller one gives each solute 12 explicit outer waters, beyond any that are bound to its centre. The other has no outer waters. The continuum has no hydrogen bonds, and hydrates small or highly charged ions too weakly, so without outer waters a reaction that neutralises charge is often too favourable by many powers of ten.", "structures": "The learned potential OrbMol-v2, with a cheap continuum and corrections from DFT, searched the number of bound waters, the donors, the protons' places, the shape and the conformation. The lowest forms were then relaxed in B3LYP-D4 by PySCF, in C-PCM water with SMD's radii, with def2-SVP on H to F, def2-TZVP on heavier atoms (less the main groups' f functions), and diffuse functions on N, chalcogens and halogens. They were ranked by their free energy in ωB97M-V, the main method, less 8 kJ/mol for each bound water, which is our estimate of its gain from outer waters. The lowest was given outer waters, as were any close second and any likely form with one or two more bound waters, which may last only among outer ones. The lowest of those was then taken, by that method and the potential's vibrations, or by DFT's own where those were in doubt. It's used in every method. The model with no outer waters uses the form from which that cluster was begun, which needn't be its own lowest. Except under its clusters, a species is described below as it is with no outer waters.", "outer_waters": "The learned potential searched about 250 arrangements of the outer waters on that form, and B3LYP-D4 relaxed the whole of the likeliest cluster in which the solute keeps its protons and ligands. Its vibrations are from one-sided differences of DFT's forces, less the potential's estimate of their anharmonic error. A solute X has the chemical potential of X(H₂O)₁₂, less that of (H₂O)₁₂ at a twelfth of the liquid's concentration. One minimum so stands for the liquid's many arrangements. Bound waters may come off as it relaxes, which leaves more than 12 outer ones, and those further ones are subtracted at water's own chemical potential. The solute's conformation isn't searched again among the waters, so it may keep an inner hydrogen bond that they would really open. A free ligand, or an ion with only water's ligands, usually has the mean of two or three independent searches. Any CCSD(T) value with outer waters is ωB97M-V's, plus what CCSD(T) changes in the reaction without them, in which each proton is for this counted as H₃O⁺ less H₂O. There is none if a species has another form among the waters.", "free_energies": "All methods share the terms for nuclear motion: a rigid rotor with B3LYP-D4's unscaled harmonic vibrations, from differences of its forces, with Grimme's free-rotor entropy for modes under about 100 cm⁻¹. Small imaginary wavenumbers, which waters' nearly free turns often give, count as real. The terms include the spin's multiplicity and the symmetry number, which for a complex and its clusters is that of its donors on the nearest ideal polyhedron, halved if it's chiral and its ligand isn't. A linear complex has the whole molecule's, if that is larger. Other forms, conformers and orbital degeneracy aren't counted. Solutes are at 1 mol/L, and water is the pure liquid.", "energies": "Final energies are single points by PySCF, in the def2-TZVPD basis with density fitting, in SMD's continuum of water at 25 °C, with SMD18's radii for Br and I and at least 2 Å for each metal. Elements past Kr have def2's scalar-relativistic core potentials, and there is no other relativity, no spin–orbit coupling and no counterpoise correction. The second continuum is C-PCM, with 1.2 times the van der Waals radii (1.32 Å for H, and at least 2.4 Å for metals) and no surface tensions. The values in a vacuum are on the same structures. There most ions with two or more negative charges don't bind their last electrons, which only the basis holds in. CCSD(T) is a composite estimate of its basis limit in a vacuum, with ωB97M-V's solvation energy added: Hartree–Fock in quadruple zeta, MP2's correlation extrapolated from triple and quadruple zeta (both by PySCF), and Psi4's DLPNO-CCSD(T) less its local MP2 in triple zeta, with its normal cut-offs, but for a tight one on pairs and looser ones on triples. The bases are jun-cc-pV(n+d)Z for H, B to F and Al to Cl, cc-pwCVnZ for the d block, and aug-cc-pwCVnZ less its highest diffuse shell for the heavier p block, with core potentials from Cu on. The d block's outer cores and the heavier p block's d shells are correlated, and other cores are frozen. On 14 small reactions of ours, the local approximation was 0.014 eV (0.6% of their mean size) from canonical CCSD(T) on average, and at most 0.04 eV (3%), and bound every complex a little too weakly.", "water": "With outer waters, a water molecule's chemical potential is the step from (H₂O)₁₂ to (H₂O)₁₃, by the means of about 16 searches of each. Without them, it's that of one molecule in the continuum, at 55.34 mol/L.", "properties": "Charges, spins and Wiberg's bond orders are of ωB97M-V's orbitals in SMD, in intrinsic atomic orbitals that are built on the free atoms' Hartree–Fock orbitals. The frontier levels are that calculation's too, where the lowest empty one is often a diffuse state, and the dipole is about the centre of mass.", "tests": "Of 464 species that were searched again with twice the starts, 13 came out over 14 kJ/mol lower with outer waters, which is 2.5 powers of ten in a constant, and 13 as much higher. The largest fall was 25 kJ/mol. Of 925 searches of outer waters on ions that had several, 1 ended over 25 kJ/mol above their middle one, or the lower of two. Such a stray is left out, but wouldn't be noticed in a complex with a ligand, which nearly always has only one. In 189 reactions with no outer waters, ωB97M-V/def2-QZVPPD was 2.9 kJ/mol from the main method on average (4.2% of their free energies' mean size). In 189 reactions with no outer waters, ωB97M-V by Psi4 was 0.9 kJ/mol from the main method on average (1.3% of their free energies' mean size).", "runs": "The runs below include those on rival forms, whose warnings needn't apply to the forms that are used."}, "doubts": ["Some of these results are doubtful; see the notes after them."], "results": [{"model": "with 12 outer waters", "equation": "[Ag(H₂O)₄]⁺ + NH₃ ⇌ [Ag(NH₃)(H₂O)]⁺ + 3 H₂O", "known_error": "Against 553 binding constants that were measured, or follow from measured constants, ωB97M-V's values with 12 outer waters were 2.5 powers of ten off on average (50% of their mean size), with a mean error of +1.8. The other methods' average misses were: PBE0-D3(BJ) 3.3, r²SCAN-D4 2.9, CCSD(T) 2.5 (on 131). Between like-charged cases that differ only in the ion or the ligand, the 2741 changes were off by 67% of their measured mean size, and 92% of the 1754 of a power of ten or more had the right sign. Within one oxidation state, the 2708 changes were off by 67% of their measured mean size, and 92% of the 1736 of a power of ten or more had the right sign. The check of ωB97M-V, whose marks were 2 powers of ten, 50% and 85%, was missed. For the 270 with a ligand that we class, like this one, as binding by one donor, the mean error was +0.3, with a standard deviation of 1.9. For the 8 with this case's charges, the mean error was +0.3, with a standard deviation of 1.5. For the 23 with this ion, the mean error was +0.3, with a standard deviation of 2.7. For the 23 with this ligand, the mean error was +1.3, with a standard deviation of 1.1.", "scatter": "Independent searches of one solute's outer waters scatter by about 6 kJ/mol, which here is a standard deviation of about 1.4 in the value.", "log₁₀ K of binding": {"ωB97M-V": 2.3, "PBE0-D3(BJ)": 4.7, "r²SCAN-D4": 3.7}, "agreement": "The 3 methods agree in sign, and span 2.4, or 104% of ωB97M-V's value. They share the structures and the model of the water, whose errors aren't in that spread."}, {"model": "with no outer waters", "equation": "[Ag(H₂O)₅]⁺ + NH₃ ⇌ [Ag(NH₃)(H₂O)₃]⁺ + 2 H₂O", "known_error": "Against 553 binding constants that were measured, or follow from measured constants, ωB97M-V's values with no outer waters were 9.3 powers of ten off on average (185% of their mean size), with a mean error of +9.3. The other methods' average misses were: PBE0-D3(BJ) 10.0, r²SCAN-D4 10.1, LC-ωPBE-D3(BJ) 10.4, CCSD(T) 9.1 (on 188). Between like-charged cases that differ only in the ion or the ligand, the 2741 changes were off by 121% of their measured mean size, and 93% of the 1754 of a power of ten or more had the right sign. Within one oxidation state, the 2708 changes were off by 120% of their measured mean size, and 93% of the 1736 of a power of ten or more had the right sign. The check of ωB97M-V, whose marks were 2 powers of ten, 50% and 85%, was missed. For the 270 with a ligand that we class, like this one, as binding by one donor, the mean error was +6.9, with a standard deviation of 5.1. For the 8 with this case's charges, the mean error was +3.2, with a standard deviation of 1.3. For the 23 with this ion, the mean error was +4.9, with a standard deviation of 3.1. For the 23 with this ligand, the mean error was +3.0, with a standard deviation of 1.5.", "log₁₀ K of binding": {"ωB97M-V": 6.9, "PBE0-D3(BJ)": 7.9, "r²SCAN-D4": 7.4, "LC-ωPBE-D3(BJ)": 8.1, "CCSD(T)": 8.0}, "agreement": "The 5 methods agree in sign, and span 1.2, or 17% of ωB97M-V's value. They share the structures and the model of the water, whose errors aren't in that spread.", "in_another_continuum": {"ωB97M-V in C-PCM": 6.1}}], "free_energy's_parts_kJ_per_mol": {"ωB97M-V energy in a vacuum": -29.5, "ωB97M-V SMD solvation": -5.4, "B3LYP-D4 nuclear motion, with spin and symmetry": -4.7, "total with no outer waters": -39.6, "ωB97M-V change to the model with outer waters": 26.5, "total with 12 outer waters": -13.1}, "species": [{"species": "[Ag(H₂O)₅]⁺", "spin": "singlet", "coordination_number": 5, "shape": "trigonal bipyramidal", "bonds_to_the_centre": [{"donor": "H₂O", "B3LYP-D4_lengths_Å": [2.478, 2.481, 2.489, 2.504, 2.505], "ωB97M-V_bond_orders": [0.09, 0.09, 0.09, 0.09, 0.09]}], "ωB97M-V_charges_e": {"Ag": 0.76, "H₂O, on average": 0.05}, "most_positive_proton": {"on": "O", "ωB97M-V_charge_e": 0.422, "B3LYP-D4_bond_length_Å": 0.97}, "ωB97M-V_levels_eV": {"highest filled": -9.679, "lowest empty": 0.232}, "ωB97M-V_dipole_D": 1.98, "ωB97M-V_SMD_solvation_energy_kJ_per_mol": -294.4, "CCSD_T1_diagnostic": 0.0101, "B3LYP-D4_zero_point_energy_kJ_per_mol": 302.8, "B3LYP-D4_symmetric_stretch_of_the_bonds_to_the_centre_cm⁻¹": 212, "symmetry_number": 6, "searched": {"relaxations by the learned potential": 264, "constitutions ranked by DFT": 9, "forms that DFT began to relax": 9}, "other_forms": [{"form": "[Ag(H₂O)₄]⁺", "spin": "singlet", "shape": "tetrahedral", "donors": {"H₂O": 4}, "free_energy_above_it_with_no_outer_waters_kJ_per_mol": {"ωB97M-V": -2.3, "PBE0-D3(BJ)": -3.1, "r²SCAN-D4": 1.9, "LC-ωPBE-D3(BJ)": -5.5}}, {"form": "[Ag(H₂O)₃]⁺", "spin": "singlet", "shape": "trigonal planar", "donors": {"H₂O": 3}, "free_energy_above_it_with_no_outer_waters_kJ_per_mol": {"ωB97M-V": -5.5, "PBE0-D3(BJ)": -7.2, "r²SCAN-D4": 1.0, "LC-ωPBE-D3(BJ)": -11.2}}, {"form": "[Ag(H₂O)₂]⁺", "spin": "singlet", "shape": "linear", "donors": {"H₂O": 2}, "free_energy_above_it_with_no_outer_waters_kJ_per_mol": {"ωB97M-V": -3.4, "PBE0-D3(BJ)": -7.4, "r²SCAN-D4": 3.2, "LC-ωPBE-D3(BJ)": -12.3}}], "forms_compared_with_outer_waters": {"about": "Each is from its own search, and as DFT left it. Their free energies are by ωB97M-V and the learned potential's vibrations, and are unsure by about 10 kJ/mol. ", "forms": [{"form": "[Ag(H₂O)₄]⁺", "spin": "singlet", "shape": "tetrahedral", "donors": {"H₂O": 4}, "free_energy_kJ_per_mol": 0}, {"form": "[Ag(H₂O)₃]⁺", "spin": "singlet", "shape": "T-shaped", "donors": {"H₂O": 3}, "free_energy_kJ_per_mol": 24}]}, "its_clusters_with_outer_waters": [{"its_form_in_this_cluster": {"form": "[Ag(H₂O)₄]⁺", "spin": "singlet", "shape": "tetrahedral", "donors": {"H₂O": 4}}, "hydrogen_bonds_given_to_the_outer_waters": 8, "hydrogen_bonds_taken_from_them": 4, "ωB97M-V_charge_on_them_e": 0.33, "B3LYP-D4_bonds_to_the_centre_Å": {"H₂O": [2.318, 2.388, 2.488, 2.581]}, "ωB97M-V_chemical_potential_less_that_with_no_outer_waters_kJ_per_mol": -4.4}, {"hydrogen_bonds_given_to_the_outer_waters": 10, "hydrogen_bonds_taken_from_them": 5, "ωB97M-V_charge_on_them_e": 0.33, "B3LYP-D4_bonds_to_the_centre_Å": {"H₂O": [2.447, 2.479, 2.513, 2.534, 2.548]}, "ωB97M-V_chemical_potential_less_that_with_no_outer_waters_kJ_per_mol": -2.5}]}, {"species": "NH₃", "spin": "singlet", "most_positive_proton": {"on": "N", "ωB97M-V_charge_e": 0.304, "B3LYP-D4_bond_length_Å": 1.023}, "ωB97M-V_most_negative_donor's_charge_e": -0.91, "ωB97M-V_levels_eV": {"highest filled": -10.225, "lowest empty": 1.528}, "ωB97M-V_dipole_D": 2.06, "ωB97M-V_SMD_solvation_energy_kJ_per_mol": -13.8, "CCSD_T1_diagnostic": 0.0081, "B3LYP-D4_zero_point_energy_kJ_per_mol": 88.7, "symmetry_number": 3, "searched": {"relaxations by the learned potential": 88, "constitutions ranked by DFT": 1, "forms that DFT began to relax": 1}, "its_clusters_with_outer_waters": [{"hydrogen_bonds_given_to_the_outer_waters": 0, "hydrogen_bonds_taken_from_them": 1, "ωB97M-V_charge_on_them_e": -0.11, "ωB97M-V_chemical_potential_less_that_with_no_outer_waters_kJ_per_mol": 13.4}, {"hydrogen_bonds_given_to_the_outer_waters": 0, "hydrogen_bonds_taken_from_them": 1, "ωB97M-V_charge_on_them_e": -0.12, "ωB97M-V_chemical_potential_less_that_with_no_outer_waters_kJ_per_mol": 7.4}, {"hydrogen_bonds_given_to_the_outer_waters": 1, "hydrogen_bonds_taken_from_them": 1, "ωB97M-V_charge_on_them_e": -0.1, "ωB97M-V_chemical_potential_less_that_with_no_outer_waters_kJ_per_mol": 12.0}]}, {"species": "[Ag(NH₃)(H₂O)₃]⁺", "spin": "singlet", "coordination_number": 4, "shape": "irregular, and nearest to tetrahedral", "bonds_to_the_centre": [{"donor": "NH₃", "B3LYP-D4_lengths_Å": [2.203], "ωB97M-V_bond_orders": [0.27]}, {"donor": "H₂O", "B3LYP-D4_lengths_Å": [2.47, 2.471, 2.553], "ωB97M-V_bond_orders": [0.08, 0.08, 0.07]}], "ωB97M-V_charges_e": {"Ag": 0.72, "NH₃": 0.15, "H₂O, on average": 0.04}, "most_positive_proton": {"on": "O", "ωB97M-V_charge_e": 0.423, "B3LYP-D4_bond_length_Å": 0.97}, "ωB97M-V_levels_eV": {"highest filled": -9.921, "lowest empty": 0.398}, "ωB97M-V_dipole_D": 3.05, "ωB97M-V_SMD_solvation_energy_kJ_per_mol": -252.0, "CCSD_T1_diagnostic": 0.0105, "B3LYP-D4_zero_point_energy_kJ_per_mol": 280.8, "symmetry_number": 3, "searched": {"relaxations by the learned potential": 264, "constitutions ranked by DFT": 9, "forms that DFT began to relax": 8}, "other_forms": [{"form": "[Ag(NH₃)(H₂O)₂]⁺", "spin": "singlet", "shape": "T-shaped", "donors": {"NH₃": 1, "H₂O": 2}, "free_energy_above_it_with_no_outer_waters_kJ_per_mol": {"ωB97M-V": -6.7, "PBE0-D3(BJ)": -10.6, "r²SCAN-D4": -7.3, "LC-ωPBE-D3(BJ)": -11.2}}, {"form": "[Ag(NH₃)(H₂O)]⁺", "spin": "singlet", "shape": "linear", "donors": {"NH₃": 1, "H₂O": 1}, "free_energy_above_it_with_no_outer_waters_kJ_per_mol": {"ωB97M-V": -11.6, "PBE0-D3(BJ)": -17.3, "r²SCAN-D4": -10.7, "LC-ωPBE-D3(BJ)": -18.9}}], "B3LYP-D4_harmonic_wavenumbers_cm⁻¹": "58i 24i 15 29 54 56 64 74 135 148 158 218 266 308 319 330 348 373 411 546 548 1168 1567 1574 1576 1584 1585 3465 3575 3575 3747 3763 3765 3832 3841 3845", "B3LYP-D4_atoms_Å": "Ag 0.000 0.000 0.000; N -1.545 1.157 -1.062; H -2.482 0.778 -0.904; H -1.390 1.158 -2.073; H -1.564 2.134 -0.762; O 2.042 0.682 1.211; O 1.599 -1.767 -0.916; O 0.092 -1.827 1.662; H -0.768 -2.252 1.804; H 2.497 -1.399 -0.898; H 2.026 0.250 2.080; H 2.042 1.631 1.412; H 0.593 -2.458 1.118; H 1.442 -1.976 -1.850", "forms_compared_with_outer_waters": {"about": "Each is from its own search, and as DFT left it. Their free energies are by ωB97M-V and the learned potential's vibrations, and are unsure by about 10 kJ/mol. ", "forms": [{"form": "[Ag(NH₃)(H₂O)]⁺", "spin": "singlet", "shape": "linear", "donors": {"NH₃": 1, "H₂O": 1}, "free_energy_kJ_per_mol": 0}, {"form": "[Ag(NH₃)(H₂O)₂]⁺", "spin": "singlet", "shape": "T-shaped", "donors": {"NH₃": 1, "H₂O": 2}, "free_energy_kJ_per_mol": 5}]}, "its_clusters_with_outer_waters": [{"its_form_in_this_cluster": {"form": "[Ag(NH₃)(H₂O)]⁺", "spin": "singlet", "shape": "linear", "donors": {"NH₃": 1, "H₂O": 1}}, "hydrogen_bonds_given_to_the_outer_waters": 4, "hydrogen_bonds_taken_from_them": 1, "ωB97M-V_charge_on_them_e": 0.18, "B3LYP-D4_bonds_to_the_centre_Å": {"NH₃": [2.129], "H₂O": [2.159]}, "ωB97M-V_chemical_potential_less_that_with_no_outer_waters_kJ_per_mol": 15.9}], "the_first_cluster's_B3LYP-D4_atoms_Å": "Ag 0.000 0.000 0.000; N -1.309 1.625 0.421; H -2.262 1.311 0.630; H -1.369 2.283 -0.359; H -0.942 2.133 1.233; O 2.777 0.784 2.284; O 1.495 -1.485 -0.467; O -1.477 -3.373 0.927; H -1.841 -2.595 1.418; H 2.377 -1.014 -0.469; H 2.469 -0.039 2.729; H 2.022 1.406 2.390; H -0.527 -3.417 1.176; H 1.332 -1.891 -1.367; O 1.251 -3.292 1.519; H 1.817 -4.070 1.410; H 1.443 -2.700 0.747; O -0.604 0.021 3.784; H -1.305 -0.400 3.232; H 0.175 -0.576 3.718; O 3.656 0.017 -0.164; H 3.371 0.345 0.732; H 4.502 -0.431 -0.016; O -3.018 -0.572 -2.035; H -3.678 -0.689 -2.735; H -2.576 -1.453 -1.948; O -6.201 -1.165 1.400; H -6.534 -1.884 0.841; H -5.775 -1.614 2.164; O 0.457 2.302 2.787; H 0.542 2.949 3.503; H 0.015 1.510 3.197; O 0.754 -2.592 -2.758; H 1.175 -3.445 -2.942; H -0.159 -2.812 -2.439; O 1.720 -1.491 3.499; H 1.598 -2.226 2.846; H 2.136 -1.890 4.278; O -3.981 0.187 0.424; H -4.820 -0.273 0.655; H -3.722 -0.130 -0.475; O -2.541 -1.229 2.274; H -3.001 -0.681 1.588; H -3.272 -1.603 2.813; O -1.728 -2.977 -1.702; H -2.244 -3.721 -2.047; H -1.638 -3.143 -0.718; O -4.800 -2.263 3.572; H -5.049 -1.909 4.441; H -4.828 -3.228 3.677"}], "notes_on_the_results": {"doubts": ["[Ag(H₂O)₅]⁺: It has an imaginary wavenumber of 127i cm⁻¹, which was counted as real, so it may not be a minimum."]}, "run_times": ["a search by a learned potential (OrbMol-v2, with a cheap continuum), with single points by B3LYP-D4 in C-PCM water in PySCF, 4 runs (3 to 17 atoms): 18 to 96 s each on 8 vCPUs (AMD EPYC, Intel Xeon).", "relaxation of the likeliest forms by B3LYP-D4 in C-PCM water, in PySCF, 4 runs (3 to 14 atoms): 17 to 245 s each on 4 vCPUs (AMD EPYC).", "a search by a learned potential (OrbMol-v2, with a cheap continuum), with single points and forces by B3LYP-D4 in C-PCM water in PySCF, 2 runs (14 to 16 atoms): 85 to 128 s each on 8 vCPUs (AMD EPYC, Intel Xeon).", "relaxation of the likeliest forms by B3LYP-D4 in C-PCM water, in PySCF, 3 runs (16 to 17 atoms): 109 to 326 s each on 8 vCPUs (AMD EPYC, Intel Xeon).", "vibrations by B3LYP-D4 in C-PCM water, in PySCF, 8 runs (3 to 14 atoms): 5 to 376 s each on 4 vCPUs (AMD EPYC, Intel Xeon).", "def2-TZVPD single points in PySCF, in four functionals in SMD water, and in ωB97M-V also in C-PCM and a vacuum, 11 runs (3 to 16 atoms): 11 to 251 s each on 4 vCPUs (AMD EPYC, Intel Xeon).", "vibrations by B3LYP-D4 in C-PCM water, in PySCF (16 atoms): 132 s on 16 vCPUs (AMD EPYC).", "a search of outer waters by a learned potential (OrbMol-v2, with a cheap continuum), 9 runs (40 to 52 atoms): 514 to 801 s each on 32 vCPUs (AMD EPYC).", "relaxation with outer waters by B3LYP-D4 in C-PCM water, in PySCF, 9 runs (40 to 52 atoms): 252 to 1,177 s each on 16 vCPUs (AMD EPYC, Intel Xeon).", "def2-TZVPD single points in PySCF, in three functionals in SMD water, 6 runs (46 to 52 atoms): 553 to 910 s each on 16 vCPUs (AMD EPYC, Intel Xeon).", "vibrations with outer waters by B3LYP-D4 in C-PCM water, in PySCF, 9 runs (40 to 52 atoms): 763 to 1,834 s each on 32 vCPUs (AMD EPYC, Intel Xeon).", "def2-TZVPD single points in PySCF, in three functionals in SMD water, 3 runs (40 atoms): 663 to 699 s each on 8 vCPUs (AMD EPYC)."]}